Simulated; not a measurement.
{"formula": "Nb2RuSi2", "space_group": "C2/m", "property": "relaxed structure and formation energy", "method": {"name": "r²SCAN", "program": "dft", "known_error": "On alloys and other crystals with few anions or none in our tests, it missed measured formation enthalpies by 0.05 eV per atom and volumes by 1.5% on average. Its competing phases and elements may have used any of our builds. Put on one zero, their energies agreed within 0.13 meV per atom in nine of ten, but about one magnetic run in fifty ended in another state."}, "notes": ["A learned potential took the relaxation's first steps, and DFT finished it. No distortion of lower symmetry was looked for, except any that an order of spins or orbitals brings, so the crystal may be unstable against one.", "The hull is built from a list of measured and predicted phases of these elements, in the same method. Most of those were relaxed by a learned potential and then loosely by DFT, which in a few left the potential's cell as it was.", "In our tests the cohesive energies of 22 transition metals missed by 0.4 eV per atom on average, and a compound carries its elements' errors in proportion.", "The states at the Fermi level are averaged over about 0.1 eV.", "A label such as Nb1 counts that element's sites, in the structure's order.", "The formation energy is relative to bcc Nb, hcp Ru and diamond Si.", "Our list of phases has no other structure of this formula, so none was compared."], "structure": {"cell": {"a": 9.885, "b": 3.825, "c": 9.14, "beta": 118.57}, "sites": [["Nb", "4i", 0.0133, 0, 0.1819], ["Nb", "4i", 0.1871, 0, 0.5989], ["Ru", "4i", 0.2788, 0, 0.13], ["Si", "4i", 0.364, 0, 0.927], ["Si", "4i", 0.4774, 0, 0.618]], "relaxed_in": "r²SCAN", "before_relaxation": {"source": "a calculated one from the Alexandria database", "space_group": "C2/m", "cell": {"a": 9.917, "b": 3.859, "c": 9.165, "beta": 118.47}, "sites": [["Nb", "4i", 0.014, 0, 0.1827], ["Nb", "4i", 0.1863, 0, 0.5983], ["Ru", "4i", 0.2788, 0, 0.1306], ["Si", "4i", 0.364, 0, 0.9261], ["Si", "4i", 0.4762, 0, 0.6174]]}}, "values": {"formation_energy_eV_per_atom": -0.658, "energy_above_hull_meV_per_atom": 57, "cohesive_energy_eV_per_atom": 6.36, "band_gap_eV": 0.0, "states_at_fermi_level_per_eV_per_atom": 0.39, "unenhanced_sommerfeld_coefficient_mJ_per_K2_per_mol_of_atoms": 0.91, "density_g_per_cm3": 7.51, "volume_Å3_per_atom": 15.18, "magnetic_order": "none", "dimensions_of_bonding": 3, "is_polar": false, "nearest_neighbours_Å": {"Ru–Si": 2.28, "Si–Si": 2.36, "Nb–Si": 2.62}, "neighbours": {"Nb1": "6 Si (2 at 2.62, 2 at 2.70 and 2 at 2.82 Å), 4 Ru (2 at 2.86, 1 at 2.88 and 1 at 2.93 Å) and 5 Nb at 3.21 to 3.43 Å [1 more Si at 3.37 Å]", "Nb2": "6 Si at 2.65 to 2.89 Å, 2 Ru at 3.02 Å and 7 Nb at 3.25 to 3.43 Å", "Ru": "4 Si (2 at 2.28, 1 at 2.38 and 1 at 2.41 Å), 6 Nb at 2.86 to 3.02 Å and 2 Ru at 2.89 Å", "Si1": "3 Ru (2 at 2.28 and 1 at 2.38 Å), 1 Si at 2.36 Å and 5 Nb (1 at 2.65, 2 at 2.70 and 2 at 2.82 Å)", "Si2": "1 Si at 2.40 Å, 1 Ru at 2.41 Å and 7 Nb at 2.62 to 2.89 Å"}, "lowest_mixture_of_other_formulas": [{"formula": "Nb5Si3", "space_group": "I4/mcm", "share_of_atoms": 0.533, "formation_energy_eV_per_atom": -0.738, "structure_is_from": "the Materials Project"}, {"formula": "RuSi", "space_group": "P2_13", "share_of_atoms": 0.267, "formation_energy_eV_per_atom": -0.66, "structure_is_from": "the Materials Project"}, {"formula": "NbRuSi", "space_group": "Pnma", "share_of_atoms": 0.2, "formation_energy_eV_per_atom": -0.732, "structure_is_by_analogy": true}], "energy_above_that_mixture_meV_per_atom": 57}, "notes_on_the_results": {"notes": ["No lower state came from starting with parallel or opposed spins."]}, "run_times": {"relaxation_and_ground_state": ["The learned potential PET-MAD, first guess at the structure, which DFT may not use (10 atoms): 15 s on 4 vCPUs (AMD EPYC).", "r²SCAN single point, 4 runs (10 atoms): from 8 s to 13 s (both of those: 240 k-points, light settings) on 4 vCPUs (Intel Xeon), summing to 47 s.", "r²SCAN single point, 9 runs: from 7 s (10 atoms, 240 k-points, spin-polarised, light settings) to 23 s (20 atoms, 120 k-points, spin-polarised, light settings) on 16 vCPUs, summing to 1.8 min.", "r²SCAN relaxation (10 atoms, 280 k-points, 7 steps): 11 s on 16 vCPUs (AMD EPYC).", "r²SCAN single point with band energies (10 atoms, 300 k-points, bands at 432 k-points): 19 s on 16 vCPUs (Intel Xeon).", "Together these used 41 vCPU-minutes."]}}